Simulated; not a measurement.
{"property": "XPS core-level shifts at a defect", "host": "rock-salt MgO", "formula": "MgO", "space_group": "Fm-3m", "defect": "Zr on a site of Mg", "symbol": "Zr_Mg(+2)", "charge": 2, "series": ["Core-level shifts of the host's atoms around a guest on a site of Mg in rock-salt MgO"], "method": "Every value is calculated by DFT, and not measured, in the plane-wave PAW program VASP 6.6.1. The cell has 160 sites, on a lattice from r²SCAN in our DFT code, with one mean-value k-point, a cutoff of 410 eV and the PAW files Mg_GW, O and Zr_sv. The start is the lowest state of this charge in an earlier search of many sites, shapes and spins, in r²SCAN and HSE06. Its relaxation is in the meta-GGA r²SCAN, as a closed shell. That state's bonds, charges and core levels are used to choose at most three atoms, within 5.5 Å of the defect. On that structure, r²SCAN, the screened hybrid HSE06 and the GGA PBEsol give each one's binding energy as the difference of two total energies (ΔSCF), without and with a whole core hole. Its electron leaves the cell, the valence electrons relax, and the atoms and the other core electrons are held. The hole has no spin, and there is no spin–orbit coupling. Such an energy holds a constant of the PAW file, so only its shift is given, from a reference in the same supercell. Our own code aligns each cell with the perfect one by its far atoms' core levels, and takes out the potential of a charged defect's images, as Kumagai and Oba's point charges (Phys. Rev. B 89, 195205) in the crystal's calculated static permittivity. Bader charges are from critic2, with the smooth valence density summed in the whole density's basins, so they can differ from all-electron ones. The warm-ups start from neutral atoms' density, which in a charged cell draws a harmless warning from VASP's mixer (BRMIX).", "definitions": "A positive shift is to a higher binding energy. It's that between two peaks of one sample, with one Fermi level, in the limit of few defects. A defect that moves the Fermi level also moves all the peaks together, which isn't counted. A charged defect's own potential is counted, with no screening by free carriers or by a nearby defect of the other sign. The initial-state part is from the Kohn–Sham core level in the ground state, and the screening part is the rest, which is negative where the electrons screen the hole better than at the reference. The final state is the one that an SCF with a closed shell reached, and there are no satellites, widths or intensities. Few atoms lie beside a dilute defect, so a shift doesn't show that its peak could be seen. A small v is a vacancy.", "lab_check": "This method missed its lab check, whose mark was a mean miss of 25%. On 36 shifts of a host's atom with one or two known bonds changed, r²SCAN's mean miss was 0.63 eV, or 56% of the measured shifts' mean size (59% in HSE06 and 52% in PBEsol). Of the 34 that were measured at 0.3 eV or more, it gave 33 the right sign and 1 almost no shift, but it gave the smaller shift of Si–H in silicon the wrong sign. All are lines of O, C, Si, Ge or As, so no metal's line was checked, and none was measured at a lone defect in a bulk crystal. They are of the same bond at a surface, at an interface or in a film, where its strain, screening and charge differ. Our shift was too large in 13 of the 14 where our defect was charged (mostly O–H), and too small in 15 of the 22 where it was neutral. On 6 shifts between two forms of a guest, mostly in heavily doped or implanted samples, r²SCAN's mean miss was 2.55 eV (89%), with every sign right. Most of that miss is from two shifts in SiO₂ between forms of opposite charge, which it made about 2.5 times too large.", "known_error": "In our tests in r²SCAN, a cell about twice as large moved 35 shifts at 16 charged defects by a mean 0.02 eV (1.5% of their mean size) and at most 0.08, and 12 shifts at 6 neutral ones by a mean 0.04 eV (6%) and at most 0.15, at a deep defect in silicon. A cutoff of 600 eV with harder PAW files for the light elements moved 20 shifts by a mean 0.01 eV (0.7%). Like atoms' core levels in the perfect cells differ by up to 0.04 eV, and mostly by under 0.01, so a shift of under 0.1 eV means little. Searching 47 defects again, with three times the random moves, found a state that was over 0.1 eV lower at 5 of their 154 stable charges (3%), all in oxides.", "notes": ["Zr's own line isn't given, as this defect is the reference for Zr's other forms in this crystal.", "In our test on one pair of gas molecules, the frozen core of this PAW file for Mg made the Mg 2p shift 13% larger than all-electron ΔSCF's in PySCF."], "lines": [{"line": "O 1s", "atom": "O3", "which": "the O whose bonds the defect changes most, or one of several such, which is on or near a site of its own, 2.1 Å from the nearest part of the defect", "neighbours_in_r²SCAN": "1 Zr at 2.09 Å and 5 Mg at 2.16 to 2.17 Å", "Bader_charge_in_r²SCAN_e": -1.56, "against": "the line of O in the perfect crystal", "shift_eV": {"r²SCAN": 1.49, "HSE06": 1.53, "PBEsol": 1.44}, "agreement_between_methods": "The three methods agree on the sign. They span 0.09 eV, or 6% of their mean size.", "parts_in_r²SCAN_eV": {"initial_state": 1.83, "screening": -0.34}, "alignment_and_images_included_in_r²SCAN_eV": 0.84, "reference_sites_in_r²SCAN": [{"neighbours": "6 Mg at 2.10 Å", "Bader_charge_e": -1.67}]}, {"line": "Mg 2p", "atom": "Mg11", "which": "of the Mg at and around the defect, the one with the largest initial-state shift, which is on or near a site of its own, 3.1 Å from the nearest part of the defect", "neighbours_in_r²SCAN": "6 O at 2.04 to 2.17 Å", "Bader_charge_in_r²SCAN_e": 1.67, "against": "the line of Mg in the perfect crystal", "shift_eV": {"r²SCAN": 0.9, "HSE06": 0.9, "PBEsol": 0.88}, "agreement_between_methods": "The three methods agree on the sign. They span 0.02 eV, or 2% of their mean size.", "parts_in_r²SCAN_eV": {"initial_state": 0.93, "screening": -0.03}, "alignment_and_images_included_in_r²SCAN_eV": 0.82, "reference_sites_in_r²SCAN": [{"neighbours": "6 O at 2.10 Å", "Bader_charge_e": 1.67}]}], "structure_in_r²SCAN": {"shape": "One Zr lies on a 6-fold site of Mg, with 6 O at 2.09 Å.", "largest_force_eV_per_Å": 0.03, "triplet_above_the_closed_shell_at_this_structure_and_k_point_eV": 5.6, "nearest_and_most_shifted_atoms": {"columns": "atom, x, y and z (Å from the defect's middle), Bader charge (e), and initial-state shift (eV; Mg 2p and O 1s) from its own site in the perfect crystal, or for one of the defect's own atoms from its reference", "rows": ["Zr1 0.000 0.000 0.000 +2.55 –", "O2 0.000 0.001 -2.086 -1.56 +1.83", "O3 2.088 0.001 0.002 -1.56 +1.83", "O4 -0.001 2.089 0.001 -1.56 +1.83", "O5 0.000 -2.089 0.001 -1.56 +1.83", "O6 -2.089 0.000 0.001 -1.56 +1.83", "O7 -0.001 0.000 2.090 -1.56 +1.83", "Mg8 0.001 2.171 -2.167 +1.67 +0.92", "Mg9 -2.171 0.001 -2.168 +1.67 +0.92", "Mg10 2.171 0.000 -2.168 +1.67 +0.93", "Mg11 2.168 0.001 2.172 +1.67 +0.93", "Mg12 -2.169 0.000 2.170 +1.67 +0.93", "Mg13 2.169 -2.171 0.004 +1.67 +0.92", "Mg14 0.000 -2.172 -2.168 +1.67 +0.92", "Mg15 2.170 2.171 0.002 +1.67 +0.92", "Mg16 -0.002 -2.169 2.171 +1.67 +0.92"]}, "primitive_cell_Å": ["2.1019 -2.1019 0.0000", "-2.1019 0.0000 -2.1019", "2.1019 2.1019 0.0000"], "supercell_matrix": [[1, 4, 5], [-1, -2, 3], [3, -2, -1]], "nearest_image_Å": 12.6}, "run_times": ["r²SCAN relaxation in VASP, with core levels and a triplet's single point (160 atoms): 395 s on 16 vCPUs (Intel Xeon).", "r²SCAN relaxation of the perfect cell in VASP, with core levels and Bader charges (160 atoms): 262 s on 16 vCPUs (AMD EPYC).", "r²SCAN single point in VASP, and its Bader charges in critic2, 2 runs (160 atoms): 204 to 300 s each on 16 vCPUs (AMD EPYC, Intel Xeon).", "r²SCAN single points without a core hole and with each, in VASP, from a semilocal warm-up, 3 runs (160 atoms): 244 to 884 s each on 16 vCPUs (AMD EPYC).", "HSE06 single point without a core hole, in VASP, from a semilocal warm-up, 2 runs (160 atoms): 462 to 755 s each on 16 vCPUs (AMD EPYC, Intel Xeon).", "HSE06 single point with a core hole, in VASP, from a semilocal warm-up, 4 runs (160 atoms): 429 to 730 s each on 16 vCPUs (AMD EPYC, Intel Xeon).", "PBEsol single points without a core hole and with each, in VASP, from a semilocal warm-up, 3 runs (160 atoms): 115 to 259 s each on 16 vCPUs (AMD EPYC).", "PBEsol single point without a core hole, in VASP, from a semilocal warm-up (160 atoms): 59 s on 16 vCPUs (AMD EPYC)."]}